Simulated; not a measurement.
{"formula": "Sc2GaGe", "space_group": "P2_1/m", "property": "optical response and colour of a metal", "method": {"name": "r²SCAN", "program": "dft", "known_error": "In our tests on 21 metals, its reflectance near 633 nm missed the measured one by 4 percentage points in the median, but by 19 to 28 in copper, TiN and AuAl₂, and in an earlier test by 38 in VN."}, "notes": ["The spectrum is that of independent particles, without local fields or spin–orbit coupling. The free electrons' damping isn't calculated, but taken as 0.1 eV. The transitions between bands are smeared by 0.1 eV, and their lifetimes, which would smooth peaks and dips, are left out.", "A reflectance is a flat surface's at normal incidence, and the colour is that of its mirror reflection in daylight. They and ε are means over polarisations. The film is free-standing and has that mean ε, and the sunlight is AM1.5G. The sphere is far smaller than the wavelength, and a value for a range is a mean over photon energy. The dip is the lowest clear local minimum from 390 to 750 nm, and its place is only rough.", "The lowest plasmon is taken as the first energy at which ε₁ rises through zero with an ε₂ under 2, or under 5 if that zero is sharp. The strongest peak of energy loss can lie far higher. Over 8 eV ε₁ often grazes zero, so the plasmon can be many eV wide, and another zero could have counted. Its energy hasn't been tested against measurement."], "values": {"unscreened_plasma_energy_of_free_electrons_eV": 3.59, "least_unscreened_plasma_energy_over_polarisations_eV": 2.27, "polarisation_of_plasmon_and_onset": "in the direction in which the crystal conducts best", "lowest_plasmon_eV": 15.15, "interband_onset_eV": null, "reflectance_percent": {"450 nm": 44, "550 nm": 46, "633 nm": 40, "650 nm": 39}, "permittivity_at_633_nm": {"ε1": 7.5, "ε2": 12}, "dip_in_reflectance": {"wavelength_nm": 660, "reflectance_percent": 39}, "interband_ε2": {"0.5 eV": 29, "0.75 eV": 29, "1 eV": 19, "1.25 eV": 13, "1.5 eV": 14, "2 eV": 12, "3 eV": 12, "5 eV": 12}, "colour_CIELAB": {"L*": 73, "a*": -5, "b*": 1, "C*": 5}, "sunlight_absorbed_by_an_opaque_piece_percent": 52, "daylight_through_a_10_nm_film_percent": 29, "width_of_hyperbolic_range_eV": 0.0, "absorption_of_a_small_sphere_in_water_um2_per_um3": {"400 to 700 nm": 14, "700 to 1350 nm": 8.2}, "mean_interband_ε2_from_800_to_2500_nm": 21}, "structure": {"cell": {"a": 5.44, "b": 3.797, "c": 7.906, "beta": 107.73}, "sites": [["Sc", "2e", 0.2021, 0.25, 0.4285], ["Sc", "2e", 0.7091, 0.25, 0.9333], ["Ga", "2e", 0.6215, 0.25, 0.2929], ["Ge", "2e", 0.1267, 0.25, 0.7927]], "relaxed_in": "r²SCAN", "starting_structure": "a calculated one from the Alexandria database"}, "ground_state": {"method": "r²SCAN", "program": "dft", "energy_above_hull_meV_per_atom": 3, "magnetic_order": "none"}, "notes_on_the_results": {"notes": ["The free electrons' plasma energy is 3.59 eV (5.0 along b, 3.0 at 18° from a and 2.3 at 36° from c). The plasmon is given for light polarised in the direction in which the crystal conducts best. That polarisation's ε₁ first rises through zero at 1.16 eV, but with an ε₂ of 11 that is too damped to count as a plasmon. The lowest zero that is sharp, or has little loss, is the plasmon at 15.15 eV.", "Up to 8 eV, the mean ε₂ of the transitions between bands has local peaks of 34 at 0.6 eV, 16 at 2.3 eV and 13 at 4.7 eV. For light polarised in the direction in which the crystal conducts best, the ε₂ of the transitions between bands is already over 1 at 0.3 eV, the lowest energy that is looked at, so no onset is given. A clear window, in which it stays under 1 just above the plasmon, is looked for only where the plasmon lies under 5 eV.", "At 633 nm, depending on the polarisation, the reflectance runs from 36 to 45%, a contrast of 9 points.", "Between 0.5 and 5 eV, a small sphere of it in water absorbs with its most prominent peak at 1.76 eV, where its cross-section for each volume is 10 μm² per μm³ and ε is 4.4 + 11i for the polarisation that absorbs most. By 5 eV that cross-section has risen further, to 41. The sphere's plasmon needs ε₁ near −3.5 and a small ε₂.", "From 0.41 eV to 1.12 eV, ε₁ is negative for one polarisation and positive for another, and that is the widest of several such stretches. But to count as hyperbolic it has to be larger in size than ε₂ in both, and no such range is 0.05 eV wide. Within that stretch it comes nearest at 0.84 eV, where ε is −17 + 9.8i along b and 11 + 26i at 40° from c."]}, "run_times": {"this_property": ["r²SCAN single point with independent-particle optics (8 atoms, 378 k-points, 189-point k-mesh for the optics, 118 bands, k·p interpolation between the k-points): 91 s on 4 vCPUs (AMD EPYC)."]}}